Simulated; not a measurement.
{"formula": "K2SO4", "space_group": "Pnma", "property": "relaxed structure and ground state", "method": {"name": "r²SCANh", "program": "dft", "in_general": "The crystal is relaxed with density functional theory in a plane-wave PAW code, using r²SCANh, a hybrid of r²SCAN with a tenth of exact exchange, with spin. DFT starts from a learned potential's guess (PET-MAD or PET-OMat) where that lies near the starting structure, and from the starting structure too where the guess goes far. A few collinear magnetic orders are tried wherever a moment survives, and the relaxation keeps the starting symmetry unless such an order lowers it. All this is at 0 K, for perfectly ordered crystals, without zero-point energy, spin–orbit coupling, a Hubbard U or long-range dispersion forces. Here r²SCAN relaxes each crystal first and searches its magnetic orders. r²SCANh then relaxes it again on a coarser k-mesh, and its energy is corrected to the usual mesh by the change that r²SCAN shows between the two. That leaves an error of about 2 meV per atom in an insulator, and up to 20 in a metal. Where both functionals give a crystal no moments and a gap of over 0.15 eV, and r²SCAN shows that the coarser mesh displaces its structure, that is corrected in the same way."}, "structure": {"cell": {"a": 7.445, "b": 5.733, "c": 10.022}, "sites": [["K", "4c", 0.0113, 0.25, 0.2018], ["K", "4c", 0.3291, 0.25, 0.9107], ["S", "4c", 0.2674, 0.25, 0.5799], ["O", "4c", 0.2015, 0.25, 0.4403], ["O", "4c", 0.4649, 0.25, 0.5832], ["O", "8d", 0.1981, 0.0395, 0.648]], "relaxed_in": "r²SCANh", "starting_structure": "a measured one from the Crystallography Open Database", "before_relaxation": {"space_group": "Pnma", "cell": {"a": 7.478, "b": 5.77, "c": 10.071}, "sites": [["K", "4c", 0.0109, 0.25, 0.2045], ["K", "4c", 0.326, 0.25, 0.9106], ["S", "4c", 0.267, 0.25, 0.5801], ["O", "4c", 0.2024, 0.25, 0.4415], ["O", "4c", 0.4632, 0.25, 0.5838], ["O", "8d", 0.1983, 0.0412, 0.6478]]}}, "values": {"volume_Å3_per_atom": 15.28, "density_g_per_cm3": 2.71, "formation_energy_eV_per_atom": -2.057, "band_gap_eV": 7.22, "least_direct_gap_eV": 7.22, "magnetic_order": "none"}, "measured": ["Measured at 296 K: a = 7.478 Å, b = 5.770 Å and c = 10.071 Å (Ojima et al., Acta Crystallographica B, 1995; COD 2101318). The relaxed volume is 1.6% smaller. In the measured cell, the relaxed fractional coordinates put every atom within 0.03 Å of its measured place."], "notes_on_the_results": {"notes": ["Relaxed K₂SO₄: space group Pnma, 28 atoms in the primitive cell, 15.28 Å³ per atom, 2.71 g/cm³", "Neighbours: K1 has 9 O at 2.71 to 3.11 Å. K2 has 10 O at 2.71 to 3.15 Å [1 more O at 3.43 Å]. S has 4 O (1 at 1.47 and 3 at 1.48 Å). O1 has 1 S at 1.48 Å and 5 K at 2.71 to 3.15 Å. O2 has 1 S at 1.47 Å and 4 K (1 at 2.71, 1 at 2.88 and 2 at 3.11 Å). O3 has 1 S at 1.48 Å and 5 K at 2.73 to 3.06 Å. The shortest K–S distance is 3.26 Å and K–K 3.74 Å.", "Formation energy: −2.057 eV per atom, from bcc K (space group Im-3m), orthorhombic S₈ (space group Fddd) and O₂ molecules.", "Magnetism: no moments.", "r²SCAN had relaxed the crystal to 15.35 Å³ per atom.", "Band gap (r²SCANh): 7.22 eV, direct, at Γ. On this structure r²SCAN's gap is 6.33 eV, and direct."]}, "run_times": {"this_calculation": ["r²SCAN single point, 2 runs (28 atoms): 7 s (8 k-points) and 1.9 min (24 k-points, spin-polarised) on 4 vCPUs.", "r²SCAN single point, 2 runs (28 atoms, 90 k-points): 9 to 11 s each on 16 vCPUs (Intel Xeon).", "r²SCAN relaxation (28 atoms, 24 k-points, 6 steps): 17 s on 16 vCPUs (AMD EPYC).", "r²SCANh relaxation (28 atoms, 8 k-points, 6 steps): 3.9 min on 16 vCPUs (AMD EPYC).", "r²SCAN single point with band energies, 2 runs (28 atoms, 24 k-points): 8 s (bands at 14 k-points) and 12 s (bands at 57 k-points) on 16 vCPUs (AMD EPYC).", "r²SCANh single point with band energies (28 atoms, 18 k-points, bands at 1 k-point): 61 s on 16 vCPUs (AMD EPYC).", "Together these used 1.7 vCPU-hours."]}}